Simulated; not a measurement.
{"formula": "CeIrIn", "space_group": "P-62m", "property": "magnetic ordering temperature, exchange couplings and magnons", "method": {"name": "r²SCAN linear response, with a classical Monte Carlo", "program": "The DFT code and UppASD 6.0.2"}, "notes": ["The spins are turned slightly, with all the electrons free to relax, and the energy is mapped on E = −Σ J e·e over pairs of unit vectors, so a positive J favours parallel spins.", "The response is on a k-mesh of 245 points, with 192 empty bands and a smearing of 0.1 eV.", "The Curie–Weiss temperature is much rougher than an ordering temperature, and can have the wrong sign where couplings compete.", "The remaining notes are on the crystal's structure and ground state.", "r²SCAN leaves the 4f electron of trivalent Ce at the Fermi level, which can make an insulator a metal. A partly filled 4f shell has several states in r²SCAN, and a calculation can end in one that is up to 0.1 eV per atom above the lowest."], "caution": "Some of these results are doubtful; see the notes after them.", "structure": {"cell": {"a": 7.535, "c": 4.002}, "sites": [["Ce", "3f", 0.4129, 0, 0], ["Ir", "1a", 0, 0, 0], ["Ir", "2d", "1/3", "2/3", 0.5], ["In", "3g", 0.7496, 0, 0.5]], "relaxed_in": "r²SCAN", "starting_structure": "a calculated one from the Materials Project"}, "values": {"neel_temperature_K": null}, "ground_state": {"method": "r²SCAN", "program": "dft", "energy_above_hull_meV_per_atom": 0, "magnetic_order": "antiferromagnetic", "kind_of_order_is_decided_in_this_method": false}, "notes_on_the_results": {"notes": ["Because of the f moments of Ce, none of the figures below is given as a value.", "In this calculation it is a metal. Its spins are Ce 0.50 μB, with what they induce around them. Spin–orbit coupling is left out, and the functional describes the f moments of Ce badly, so what follows may be far from the truth.", "The chief couplings in meV, each with the first atom's number of such neighbours and how their spins lie: Ce–Ce +0.36 (1.33 at 3.94 Å, parallel), −0.12 (2.67 at 3.94 Å, opposed), −2.57 (2 at 4.00 Å, opposed), +0.48 (2 at 5.39 Å, parallel), +1.00 (8 at 5.61 Å, 33% opposed), +0.30 (2 at 7.53 Å, 67% opposed), −0.29 (4 at 7.53 Å, 67% opposed), +0.15 (2.67 at 8.53 Å, parallel), +0.10 (1.33 at 8.53 Å, opposed), −0.09 (8 at 8.53 Å, 33% opposed). They are chosen by strength, number and nearness, and the strongest left out is Ce–Ce −0.33 (2 at 7.66 Å, 67% opposed).", "All of one atom's couplings add up to: Ce +10.7 meV. In such a sum each counts as positive where it favours this order. The model fades them out between 7 and 14 Å, and each sum is of the faded ones, though the chief couplings are given whole. Pairs that the crystal's symmetry relates have different couplings in this order, which no Heisenberg model on a rigid lattice would give. The couplings are therefore averaged for all but the magnons, and then add up to: Ce +9.37 meV. In the model, parallel spins lie 3.7 meV per spin above this order, with the structure held.", "Cooled in UppASD, the model ends in a spiral or canted state, 0.40 meV per spin below this order. That gain is 7.8% of the cooled state's energy. In that state the Ce–Ce pairs at 5.61 Å that are opposed in this order have a mean cosine of +0.45, and the Ce–Ce pairs at 5.61 Å that are parallel in this order have a mean cosine of +0.51.", "In a classical Monte Carlo (UppASD) the cooled state orders at 21 K, against 40 K in mean field. That state isn't the collinear order that was calculated. Couplings from small turns may not hold so far from the calculated order, so they suggest only that turning some spins would lower it. Moments this small change their size as they turn, which the model leaves out, so the temperatures may be wrong by a factor of two or more. The Curie–Weiss temperature is +7.6 K.", "The remaining notes are on the crystal's structure and ground state.", "The magnetic order is undecided, since the lowest states are too close to rank with confidence. DFT often gives a metal weak moments that the real one lacks, so this one's may not be real.", "Spin–orbit coupling takes the ground state's largest spin moment from 0.45 to 0.26 μB."]}, "run_times": {"this_property": ["r²SCAN single point (18 atoms, 36 k-points, spin-polarised, light settings): 1.8 min on 4 vCPUs (AMD EPYC).", "r²SCAN single point with exchange couplings (18 atoms, 245 k-points, spin-polarised): 40 min on 32 vCPUs (AMD EPYC).", "UppASD, classical Heisenberg Monte Carlo temperature scan with the model's ground state and spin waves (6 spins and 534 couplings per cell, supercells of some thousands of spins): 45 s on 16 vCPUs (AMD EPYC).", "Together these used 22 vCPU-hours."]}}